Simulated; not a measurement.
{"formula": "SrLa2S2F4", "space_group": "I4/mmm", "property": "lattice thermal conductivity", "of": {"temperature_K": 600}, "method": {"name": "the phonons' Boltzmann equation with three-phonon, four-phonon and isotope scattering, and wave-like tunnelling between branches, on forces from r²SCAN", "program": "The DFT code, phono3py 4.13 and FourPhonon 1.3, with our own scripts for the force constants", "known_error": "In our tests near 300 K, some in PBEsol, crystals that were too anharmonic for this method or had imaginary modes came out at 0.3 to 4 times the measured value."}, "notes": ["The crystal is taken as perfectly ordered, and any mixing of its elements on one kind of site, as in a solid solution, would usually lower the conductivity, and greatly if their masses differ widely.", "Wavevectors q are in the reciprocal axes of the conventional cell.", "The remaining notes are on the crystal's structure and ground state.", "The gap in r²SCAN is typically 20 to 30% too narrow, by our tests."], "caution": "Some of these results are doubtful; see the notes after them.", "structure": {"cell": {"a": 4.062, "c": 19.747}, "sites": [["Sr", "2a", 0, 0, 0], ["La", "4e", 0, 0, 0.345], ["S", "4e", 0, 0, 0.1966], ["F", "8g", 0, 0.5, 0.0726]], "relaxed_in": "r²SCAN", "starting_structure": "a calculated one, made by putting other elements into a structure from the Materials Project or the Crystallography Open Database and relaxing it with the learned potential PET-OMat"}, "values": {"conductivity_W_per_m_K": null}, "ground_state": {"method": "r²SCAN", "program": "dft", "energy_above_hull_meV_per_atom": 1, "magnetic_order": "none"}, "notes_on_the_results": {"notes": ["The conductivity isn't settled, since at 600 K the calculated widths of its phonons are on average 9.5% of their frequencies, and we trust this perturbation theory only up to 8%. The fitted force constants give no imaginary phonon.", "The solution itself came to 1.95 W/(m K), as a mean over directions. That and the figures below may be far off, and count as no values. In our tests, crystals that were too anharmonic mostly came out at 0.4 to 0.9 times their measured conductivities, but CuI at 4 times. The force constants were fitted to the forces in 86 randomly displaced supercells, with Born charges found by perturbation theory with r²SCAN.", "By direction, the solution came to 2.03 W/(m K) in the plane of a and b, and 1.77 along c.", "The heat capacity is 2.24 MJ/(m³ K). In displacements as large as classical thermal motion's, the cubic forces are 23% of the harmonic ones. The strongest bonds set that figure, which says little of a loosely held atom. Over all the modes, most of which carry little heat, the phonons' widths are on average 9.5% of their frequencies. Four-phonon collisions make 13% of the scattering of those that carry the heat.", "Half of the heat is carried by phonons below 59 cm⁻¹, and nine tenths below 151, in a spectrum that reaches 392. Half is carried by free paths of over 11 nm, in modes that hold 0.93% of the heat capacity. Half is carried by phonons that are faster than 2.8 km/s, and half by those that live longer than 3.4 ps. These medians follow whichever modes still carry the heat, so more scattering can raise them.", "By frequency, in steps of 25 cm⁻¹ from zero, the shares of the heat are 10, 34, 20, 14, 8, 5, 2, 2, 1 and 1%, with 4% above 250. By branch, counted from the lowest at each wavevector, the first 6 carry 22, 21, 24, 6, 7 and 4%, and the other 21 together 15%.", "These are the 8 modes with the largest shares of the heat on this mesh of 1,014 wavevectors, each with its number of equivalent wavevectors, its frequency, speed and lifetime, and their joint share: branch 3 at q = (1/13, 0, 0), ×4, 35 cm⁻¹, 5.4 km/s, 14 ps, 5.1%; branch 3 at q = (1/13, 0, 1/3), ×8, 46 cm⁻¹, 5.3 km/s, 6.0 ps, 3.5%; branch 3 at q = (0, 0, 1/3), ×2, 29 cm⁻¹, 5.0 km/s, 22 ps, 3.0%; branch 1 at q = (1/13, 0, 1/3), ×8, 24 cm⁻¹, 2.8 km/s, 19 ps, 2.9%; branch 3 at q = (1/13, 1/13, 0), ×4, 49 cm⁻¹, 5.2 km/s, 8.2 ps, 2.4%; branch 3 at q = (1/13, 1/13, 1/3), ×8, 57 cm⁻¹, 5.2 km/s, 4.7 ps, 2.3%; branch 2 at q = (1/13, 0, 0), ×4, 20 cm⁻¹, 3.0 km/s, 20 ps, 2.3%; branch 2 at q = (1/13, 0, 1/3), ×8, 26 cm⁻¹, 3.0 km/s, 12 ps, 2.2%. The modes nearest Γ also stand for the longer waves that the mesh misses, so their shares, and those of the lowest frequencies, depend on the mesh.", "It would be 13% higher without four-phonon scattering, the same with one isotope of each element, and the same by relaxation times, which treat every collision as resisting the flow. Tunnelling between modes gives 20% of it, or 0.40 W/(m K), which is left out of the shares of the heat above. Our own correction for the longest sound waves, which phono3py's mesh samples poorly, gives 10% of the conductivity. In grains of 100 nm, whose walls scatter every phonon, it is 1.67 W/(m K), or 86% as much. That includes 0.40 W/(m K) of tunnelling, which was calculated again with the walls' scattering added to the modes' widths. Of the heat in those grains, tunnelling aside, half is carried below 71 cm⁻¹ and nine tenths below 174, and the lowest three branches carry 61%. With tunnelling, the conductivity within such a grain is 1.76 W/(m K) along a, 1.76 along b and 1.49 along c. Tunnelling isn't calculated again for the mean values without four-phonon scattering and with one isotope of each element, but is held at 0.40 W/(m K).", "By the fitted force constants, the lowest optical mode at Γ is 73 cm⁻¹, moving the atoms mostly perpendicular to c, with 89% of its kinetic energy on La; and the lowest mode of the waves that double the cell, at the zone-boundary point q = (0, 0, 1), is 48 cm⁻¹, moving the atoms mostly perpendicular to c, with 78% of its kinetic energy on La and 16% on S. A mode can be low because its atoms are heavy, so these shares needn't show which atom is held most loosely.", "At 600 K its phonons are strongly damped. Heat then also shifts their frequencies, which is left out, and can change the value by a third or more.", "A separate calculation of its harmonic spectrum, by frozen waves, found no imaginary mode at its own wavevectors."]}, "run_times": {"this_property": ["Drawing of randomly displaced supercells: 1 s on 4 vCPUs (Intel Xeon).", "r²SCAN single point, 56 runs: from 8 s (27 atoms, 6 k-points) to 22 s (45 atoms, 6 k-points) on 4 vCPUs (AMD EPYC), summing to 15 min.", "r²SCAN single point, 34 runs: from 8 s to 14 s (both of those: 45 atoms, 2×2×2 k-mesh) on 16 vCPUs (AMD EPYC), summing to 6.1 min.", "r²SCAN DFPT permittivity and Born charges with their ground state (9 atoms, 100 k-points, further k-points of its own for the field's response): 11 s on 16 vCPUs (AMD EPYC).", "phono3py and FourPhonon, phonon Boltzmann transport with three-phonon scattering and randomly sampled four-phonon processes, after a fit of force constants to given forces (9 atoms, 1,014 three-phonon q-points): 3.0 min on 16 vCPUs (Intel Xeon).", "Together these used 3.5 vCPU-hours."]}}